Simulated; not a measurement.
{"formula": "Ti3Fe3N", "space_group": "Fd-3m", "property": "Bader charges", "method": {"name": "r²SCAN, with Bader's analysis of the density", "program": "our DFT code", "known_error": "In our tests on over 100 crystals, our DFT code's and VASP's mean charges of an element differed by 0.01 e in the median, and by about 0.3 e at most, in perchlorates, where our DFT code's match a calculation with all the electrons."}, "notes": ["Sites are numbered by element in the order of the structure's list, and are given only where an element's atoms differ by 0.05 e or more.", "A Bader charge is not an oxidation state: in a salt it's usually smaller, and in an alloy it also counts how the atoms share the space.", "Our own script averages the atoms' charges, and gives any maximum of the density on a bond between two like atoms of a non-metal or metalloid to those atoms.", "Electrons between the atoms, as in an electride, count as an atom's unless the density has a maximum there.", "The remaining notes are on the crystal's structure and ground state.", "r²SCAN can give a metal moments that are too large, or that the real one lacks, and can choose the wrong order."], "structure": {"origin_choice": 2, "cell": {"a": 11.134}, "sites": [["Ti", "48f", 0.4348, 0.125, 0.125], ["Fe", "16c", 0, 0, 0], ["Fe", "32e", 0.2062, 0.2062, 0.2062], ["N", "16d", 0.5, 0.5, 0.5]], "relaxed_in": "r²SCAN", "starting_structure": "a calculated one from the Alexandria database"}, "values": {"mean_charges_e": {"Ti": 1.38, "Fe": -0.75, "N": -1.89}, "charges_of_unlike_sites_e": {"Fe1": -0.56, "Fe2": -0.84}, "mean_basin_volumes_Å3": {"Ti": 10.1, "Fe": 14.8, "N": 11.4}}, "ground_state": {"method": "r²SCAN", "program": "our DFT code", "energy_above_hull_meV_per_atom": 7, "magnetic_order": "ferromagnetic"}, "run_times": {"this_property": ["Our DFT code, r²SCAN single point with Bader charges (28 atoms, 7×7×7 k-mesh, spin-polarised): 76 s on 16 vCPUs (Intel Xeon)."]}}